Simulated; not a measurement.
{"formula": "Tl3CdPu2S6", "space_group": "C2/m", "property": "refractive index and optical absorption", "method": {"name": "r²SCAN+rVV10 by independent particles, moved to HSE06's gap, without excitons, local fields, phonons or spin–orbit coupling", "program": "dft"}, "notes": ["The remaining notes are on the crystal's structure and ground state.", "A partly filled 5f shell has several states in r²SCAN, and a calculation can end in one that is up to 0.1 eV per atom above the lowest, with another gap and another ranking of the magnetic orders.", "r²SCAN puts the filled 5f levels of plutonium too high and the empty ones too low, so the real gap may be much wider than r²SCAN's.", "The ground state's band edges weren't searched for again with spin–orbit coupling, so its gap with that may be too wide. The ground state's two gaps alone don't show whether spin–orbit coupling has inverted the bands.", "r²SCAN+rVV10 can choose the wrong magnetic order, or give one to a crystal that really has none."], "caution": "Some of these results are doubtful; see the notes after them.", "values": {"refractive_index_at_589_nm": null, "onset_of_direct_absorption_at_1_per_μm_eV": null}, "structure": {"cell": {"a": 6.943, "b": 11.966, "c": 7.765, "beta": 106.98}, "sites": [["Tl", "2a", 0, 0, 0], ["Tl", "4g", 0, 0.3361, 0], ["Cd", "2d", 0, 0.5, 0.5], ["Pu", "4h", 0, 0.1673, 0.5], ["S", "4i", 0.23, 0, 0.6971], ["S", "8j", 0.2367, 0.331, 0.7037]], "relaxed_in": "r²SCAN+rVV10", "starting_structure": "a calculated one from the Alexandria database"}, "ground_state": {"method": "r²SCAN+rVV10", "program": "dft", "energy_above_hull_meV_per_atom": 22, "magnetic_order": "antiferromagnetic"}, "notes_on_the_results": {"notes": ["The unshifted direct gap is under 0.15 eV. The dipoles grow as one over that gap, and a shift doesn't shrink them, so the absorption near the edge can be far too high. So none of the figures in these notes is given as a value.", "Optical spectrum by independent particles, in the DFT code with r²SCAN+rVV10, without excitons, local fields, phonons or spin–orbit coupling. Every transition is moved up by 0.31 eV, which makes the least direct gap 0.42 eV, as in HSE06. That is also its band gap.", "The transition across r²SCAN+rVV10's least direct gap is weak: its Kane energy 2|p|²/m is 0.02 eV, as a mean over polarisations. The first one at that point whose mean Kane energy is 1 eV or more lies 2.99 eV higher. But absorption is strong just above that gap, from transitions at other k-points, so this one doesn't describe the edge, which is given no Kane energy.", "Averaged over polarisations, absorption reaches 1 per μm (10⁴ cm⁻¹) at 0.42 eV, which is at the band gap of 0.42 eV, and 10 per μm at 0.44 eV. At 589 nm (2.10 eV) it is 8.0 per μm.", "Some polarisation reaches 1 per μm at 0.42 eV, and at 1.48 eV all of them do, a spread of 1.05 eV. The first polarisation lies along b and the last along c, 90° apart. In between, the strongest absorption falls back to 0.38 per μm, at 0.69 eV.", "Up to 7 eV, the mean ε₂, smoothed by 0.1 eV, has peaks of 2.7 at 1.8 eV and 11 at 5.0 eV.", "With the ions held, the mean permittivity is 12.34 in the static limit, for a long-wave index of 3.51 and a birefringence of 1.506. At 589 nm the mean refractive index is 3.02 (2.73 along b, 3.10 at 4° from a and 3.21 nearly perpendicular to the ab plane), with a birefringence of 0.487. That photon's energy lies above the direct gap, so the index there is the real part of a complex one, and can change fast with the wavelength. The mean index rises by 0.1848 from 656 to 486 nm, for an Abbe number of 10.9, which doesn't count, since the crystal absorbs at or near those wavelengths.", "Sunlight (AM1.5G) offers 66.8 mA/cm² above the band gap of 0.42 eV, of which a film 500 nm thick on a mirror, with no reflection at its front, absorbs 58.5. With only the radiative loss of a perfect absorber with that gap, the film's efficiency would be 9.4%.", "The shift exceeds the gap that it corrects, so the strength of the absorption near the edge is uncertain. In a magnet one shift for all transitions is crude, and those within an ion's own shell, which colour many such crystals, are missing. Its magnetic order, with its orbitals, has less symmetry than the given structure, and so adds to any difference between polarisations. Domains, or warmth, would average that part out. With Tl and Pu, spin–orbit coupling could lower the edge by anything from almost nothing to about 1.2 eV, and no value from this spectrum is corrected for that. If p, d or f levels of Tl and Pu form a band edge, spin–orbit coupling mixes them, which can brighten a weak or forbidden transition, though not one that parity forbids, and can shrink the spread between polarisations. r²SCAN+rVV10 misplaces the f levels of Pu, so the transitions from or to them are unreliable.", "The remaining notes are on the crystal's structure and ground state.", "The ground state's moments on plutonium are the spins alone, without the orbital moments that spin–orbit coupling brings. The real moments on plutonium, and their order, may be quite different, or they may vanish.", "In its magnetic order, a distortion shifts atoms by up to 0.04 Å, which is averaged out in the structure that is given."], "on_the_method": {"known_error": "Our tests don't cover a spectrum that fails its checks."}}, "run_times": {"this_property": ["HSE06 single point with band energies, 3 runs (48 atoms, 4 k-points, spin-polarised): from 85 min to 1.8 h (both of those: bands at 5 k-points) on 32 vCPUs (Intel Xeon), summing to 4.7 h.", "PBEsol+U single point (48 atoms, 4 k-points, spin-polarised): 6.5 min on 4 vCPUs (Intel Xeon).", "PBEsol+U single point (48 atoms, 4 k-points, spin-polarised): 10 min on 16 vCPUs (Intel Xeon).", "PBEsol+U search for the lowest filling of the orbitals (48 atoms, 4 k-points, spin-polarised, light settings): 39 min on 16 vCPUs (Intel Xeon).", "r²SCAN+rVV10 single point with independent-particle optics (48 atoms, 80 k-points, 318 empty bands, k·p interpolation between the k-points, spin-polarised): 4.3 h on 32 vCPUs (Intel Xeon).", "r²SCAN+rVV10 single point with independent-particle optics (48 atoms, 80 k-points, 1 k-point for the optics, 156 empty bands, spin-polarised): 14 min on 16 vCPUs (Intel Xeon).", "Together these used 305 vCPU-hours."]}}